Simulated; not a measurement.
{"formula": "FeIr3", "space_group": "P6_3/mmc", "property": "orbital make-up of the electronic states", "method": {"name": "r²SCAN, with Löwdin's projections of the states", "program": "our DFT code", "known_error": "In our tests on 61 crystals, our DFT code and VASP agreed within 0.05 eV on a centre and 1 point on a share nine times in ten, but another choice of orbitals often changes a share by 10 to 60% of itself, and typically moves a centre by 0.1 eV, or by 0.3 for an early metal's d and 0.7 for a metal's p."}, "notes": ["Our DFT code projects the states on free atoms' orbitals, made orthogonal by Löwdin's method, and our own script averages over energy, so counts and shares are approximate.", "A shell's centre is the mean energy of the middle 80% of its filled states, over all its element's atoms, and its marks are the means around their 10% and 90% points. Its count includes its share of the bonds, so a formally empty shell has one too.", "Energies are from the Fermi level, and states are counted down to −12 eV. A shell may have gaps between its marks, so its centre is a mean and needn't be a level. Weight in a distant band can pull a mark far out, and the centre too.", "Densities of states are of both spins, and are converged to about 5%, except beside narrow peaks and in dips. Those at the Fermi level are averaged over about 0.1 eV, so beside a steep edge they take in its tail.", "The rest of the states lies in shells that aren't named, such as most elements' outer s, or in no orbital, as between the atoms. Most metals' empty p shells aren't projected on, so their neighbours' counts and shares take in part of that weight.", "These states are calculated without spin–orbit coupling, which would split Ir 5d.", "The remaining notes are on the crystal's structure and ground state.", "r²SCAN puts the magnetic metals Cr, Fe and Co too low in energy beside many of their compounds, so one that has been made can seem unstable, most of all where that element is among its competing phases.", "r²SCAN can give a metal moments that are too large, or that the real one lacks, and can choose the wrong order."], "caution": "The crystal's structure or ground state is in some doubt; see the notes after the results.", "values": {"filled_shells": {"Fe 3d": {"electrons_per_atom": 6.5, "centre_eV": -3.51, "lower_mark_eV": -5.9, "upper_mark_eV": -1.0}, "Ir 5d": {"electrons_per_atom": 7.9, "centre_eV": -3.67, "lower_mark_eV": -6.5, "upper_mark_eV": -0.8}}, "states_at_the_fermi_level_per_eV_per_atom": 0.78, "mean_states_per_eV_per_atom_in_ranges_from_the_fermi_level": {"−1.5 to 0 eV": 1.0, "−0.3 to 0 eV": 0.98, "0 to 0.3 eV": 0.74, "0 to 1.5 eV": 0.98}, "shares_at_the_fermi_level_percent": {"Ir 5d": 78, "Fe 3d": 14, "the rest": 9}, "states_at_the_fermi_level_per_eV_per_atom_of_its_element": {"Fe 3d": 0.43, "Ir 5d": 0.81}}, "structure": {"cell": {"a": 5.411, "c": 4.34}, "sites": [["Fe", "2c", "1/3", "2/3", 0.25], ["Ir", "6h", 0.8309, 0.6618, 0.25]], "relaxed_in": "r²SCAN", "starting_structure": "a calculated one from the Materials Project"}, "ground_state": {"method": "r²SCAN", "program": "our DFT code", "energy_above_hull_meV_per_atom": 40, "magnetic_order": "antiferromagnetic"}, "notes_on_the_results": {"notes": ["Within 1.5 eV of the Fermi level the density of states, per eV and atom and averaged over about 0.1 eV, is highest (1.48) at +1.25 eV. Within 1.5 eV of the Fermi level it is lowest (0.69) at +0.30 eV.", "The remaining notes are on the crystal's structure and ground state.", "Another structure of this formula, one from the Materials Project in space group I4/mmm, lies 25 meV per atom below the crystal.", "Another structure of this formula, one from the Materials Project in space group Pm-3m, lies 9 meV per atom below the crystal."]}, "run_times": {"this_property": ["Our DFT code, r²SCAN single point with density of states (32 atoms, 128 k-points, 630-point k-mesh for the density of states, spin-polarised): 4.8 min on 16 vCPUs (AMD EPYC)."]}}